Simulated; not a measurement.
{"material": "amorphous SiO₂/largely crystalline HfO₂ with an oxide layer of 50% Ga and 50% Sn, at 3.6×10¹⁴ cations/cm²", "family": "thinner and thicker dipole layers between amorphous silica and largely crystalline hafnia", "design": {"dopant": "Sn", "codopant": "Ga", "share": 50, "cations": 4}, "added_cations_1e14_per_cm2": {"Ga": 1.81, "Sn": 1.81}, "method": "Learned potentials made this structure. NEP89 quenched the two films, and PET-MAD relaxed them, and then, with every mass set to 25 u, melted the middle of the stack at 5000 K, held it at 3200 K for 4.5 ps, cooled it to 1400 K in 9 ps and then to 100 K, and relaxed it. r²SCAN at 500 eV (PAW, Γ point, dipole correction) then relaxed it for up to 12 steps, towards 0.12 eV/Å. Atoms tagged 0 stayed where the potentials put them, and those tagged 2 moved as one body. The undoped stacks' and crystalline oxides' values were calculated beforehand in the DFT code, with the same PAW files. A threshold shift is the vacuum step of a blank, which is the same stack with a layer of HfO₂, less this stack's. The blank's layer has as many cations as this one. What HSE06 adds to the blank is taken from a blank with eight. No cell was tested for whether bonds still join the silica to the hafnia.", "check_against_measurements": "At this dose the method failed its check. With La, Al and Y, mean shifts from the blank were 0.165 V off, where predicting no shift gives 0.166, though the three came out in the measured order. From the stack with no layer, which wasn't the check's zero, they were 0.05 V off. The measured values were interpolated or scaled from other doses, and the other elements and quantities are unchecked at this one. No measured shift was compared for Ga. No measured shift was compared for Sn.", "limits": "There is no silicon channel, gate metal or fixed charge, and the layer was put at the interface by hand. The potentials have no explicit long-range electrostatics. PET-MAD's energies favour large dipoles more than r²SCAN's do, so it probably exaggerates differences between layers. The slab's free faces can set its gap. The melt's height is fixed by an assumed volume for each oxide, which the added thickness mostly repeats.", "note": "This is one small glass. Its step scatters from glass to glass by 0.6 to 1.2 V, depending on the layer, so only the mean of many is a prediction. A state's shares are as the DFT code divides it among the atoms, and another division would give other shares.", "zero_of_the_shifts": "The blank only adds HfO₂ to HfO₂, which should shift nothing, yet its vacuum step lies 0.21 ± 0.05 V from that of the stack with no layer, for an unknown cause. So the zero of these shifts is unsure by about that much, and those from the blank were mostly more negative than the measured ones.", "threshold_shift_of_all_cells_V": {"mean": 0.028, "standard_error": 0.079, "cells": 119, "mean_from_the_stack_with_no_layer": 0.277}, "r2SCAN": {"vacuum_step_hafnia_less_silica_eV": -1.969, "slab_gap_eV": 3.63, "highest_filled_state_shares": {"O": 0.94, "Si": 0.02, "Hf": 0.04, "Ga": 0.0, "Sn": 0.0}, "lowest_empty_state_shares": {"O": 0.56, "Si": 0.02, "Hf": 0.12, "Ga": 0.01, "Sn": 0.29}, "threshold_shift_V": -0.278, "largest_force_left_eV_per_angstrom": 0.143, "dopants": {"Ga": {"effective_coordination_number": 4.25, "oxygen_bond_angstrom": 1.871, "share_of_its_oxygens_on_Si": 0.67, "share_of_its_oxygens_on_Hf": 0.67}, "Sn": {"effective_coordination_number": 5.64, "oxygen_bond_angstrom": 2.085, "share_of_its_oxygens_on_Si": 0.27, "share_of_its_oxygens_on_Hf": 0.73}}, "Si_O_Si_bridges": 43, "oxygens_on_one_Si": 12, "O_O_bonds": 0}, "structure_from_the_learned_potentials": {"cell_angstrom": [10.5, 10.5, 28.0], "elements": "O O O O Si Si O Si Si Si Si O O Si O O O O Si O O O Si O O O Si Si O Si Si Si Si O O O O Si O O O Si O Si O O O O Si O O O O O O Si Si O Si O O O O O Si O O O O Si O O Hf O O O O O O O O O O O O O O Hf O Hf O Hf O O Hf O O O O O Hf Hf O Hf O O O O O Hf O Hf Hf Hf O Hf O Hf O Hf O O O O O O Hf Hf Hf O Hf O O O Hf Hf Hf O O O O Hf Hf O O O O Ga O Ga O Sn O O Sn", "tags": "11100110101111110100100100100100010101110111101110000011010011101010010111211112112221122211221212112121222222211222121212121112221211212112111211111111111", "positions_angstrom": [[1.647, 4.148, 11.347], [7.961, 7.04, 12.765], [3.412, 3.958, 13.453], [1.158, 9.436, 7.429], [10.282, 9.322, 8.235], [6.72, 6.019, 12.498], [5.506, 0.369, 13.342], [3.871, 9.848, 6.743], [2.127, 4.713, 12.811], [7.702, 5.45, 6.695], [3.884, 0.215, 9.664], [3.763, 7.126, 10.539], [1.101, 6.557, 10.459], [5.789, 7.115, 14.957], [3.931, 8.836, 14.754], [0.879, 4.583, 13.866], [6.388, 6.367, 6.496], [1.918, 8.678, 11.648], [8.786, 3.986, 9.088], [4.925, 8.612, 6.573], [10.28, 4.486, 9.415], [4.45, 1.598, 9.065], [5.206, 7.167, 7.256], [8.884, 2.769, 13.01], [5.641, 7.363, 8.821], [8.546, 9.056, 5.655], [3.12, 7.612, 15.394], [4.771, 2.083, 7.552], [7.656, 3.997, 5.96], [1.161, 4.997, 10.016], [1.164, 9.407, 5.817], [3.706, 4.853, 8.152], [9.131, 0.048, 6.058], [4.77, 4.941, 9.371], [3.899, 6.18, 7.216], [8.142, 3.586, 10.494], [9.299, 10.493, 7.688], [7.684, 3.105, 11.977], [6.719, 8.506, 14.638], [7.902, 0.754, 17.024], [9.624, 7.906, 7.775], [1.235, 10.001, 10.999], [2.52, 6.268, 12.614], [7.761, 8.575, 13.312], [5.072, 10.322, 10.732], [0.422, 7.996, 5.409], [2.456, 0.397, 10.412], [6.334, 6.223, 10.962], [5.111, 6.412, 9.991], [3.931, 3.467, 7.32], [6.352, 2.299, 7.419], [4.395, 0.877, 6.508], [0.125, 0.099, 5.352], [2.744, 9.601, 5.558], [9.601, 6.54, 14.984], [1.287, 0.431, 13.835], [9.46, 7.758, 6.139], [9.13, 9.185, 13.872], [7.792, 2.586, 6.766], [8.871, 6.288, 5.919], [6.843, 1.735, 11.66], [7.226, 9.526, 12.084], [5.502, 6.636, 13.363], [8.246, 1.367, 5.776], [6.17, 0.257, 11.891], [8.867, 2.793, 7.977], [2.835, 0.854, 13.788], [2.251, 5.004, 8.85], [7.91, 5.144, 8.3], [2.345, 7.182, 11.301], [3.472, 9.816, 8.331], [0.152, 9.591, 9.826], [4.382, 0.36, 14.85], [2.669, 3.9, 16.552], [1.318, 9.462, 22.645], [0.212, 0.617, 16.968], [5.272, 2.427, 15.289], [5.476, 6.019, 18.785], [5.278, 4.38, 16.935], [6.561, 5.963, 22.648], [2.919, 9.546, 18.943], [0.161, 8.144, 16.758], [1.633, 7.711, 20.829], [9.376, 9.466, 22.596], [9.372, 5.971, 22.603], [5.494, 2.33, 18.506], [0.277, 2.623, 18.433], [5.413, 0.714, 22.217], [4.163, 4.221, 20.635], [8.005, 5.967, 21.126], [8.2, 9.51, 18.936], [4.281, 7.653, 18.518], [4.163, 0.714, 20.63], [6.889, 4.216, 20.832], [6.9, 5.907, 17.364], [6.888, 0.715, 20.832], [2.971, 5.936, 18.949], [4.119, 5.974, 22.594], [8.297, 5.922, 19.02], [0.657, 0.268, 12.327], [5.417, 4.215, 22.22], [4.205, 0.707, 18.476], [6.887, 7.716, 20.835], [4.013, 4.251, 18.551], [1.636, 0.714, 20.828], [9.415, 0.715, 20.642], [9.375, 2.465, 22.597], [6.562, 9.466, 22.648], [1.634, 4.218, 20.823], [2.751, 9.463, 21.112], [4.12, 9.466, 22.585], [9.422, 0.736, 18.525], [1.489, 9.577, 17.36], [0.17, 0.713, 22.223], [9.414, 4.218, 20.643], [5.413, 7.715, 22.221], [0.208, 9.439, 18.882], [0.171, 4.214, 22.224], [0.034, 5.776, 17.865], [0.168, 7.712, 22.227], [5.412, 0.319, 16.698], [1.317, 5.96, 22.646], [7.842, 4.048, 17.154], [1.318, 2.467, 22.64], [5.468, 9.382, 18.748], [3.031, 2.47, 18.976], [6.607, 2.385, 16.93], [2.754, 5.965, 21.115], [8.003, 9.465, 21.124], [4.12, 2.466, 22.584], [9.408, 4.109, 18.498], [6.562, 2.465, 22.644], [1.148, 9.651, 14.847], [2.904, 7.999, 16.976], [8.005, 2.465, 21.123], [9.588, 7.664, 18.473], [2.752, 2.467, 21.11], [8.042, 7.683, 17.208], [8.28, 2.401, 19.043], [9.416, 7.712, 20.642], [10.304, 3.699, 16.022], [0.497, 5.683, 15.856], [6.871, 9.395, 17.315], [4.162, 7.714, 20.632], [0.669, 1.753, 14.618], [4.16, 6.324, 15.323], [6.739, 5.868, 15.375], [10.323, 8.288, 14.876], [2.821, 0.795, 16.819], [10.145, 3.211, 14.159], [5.597, 7.715, 16.73], [4.258, 4.18, 15.205], [6.926, 4.399, 12.664], [1.709, 7.036, 14.92], [1.314, 2.314, 16.696]]}, "structure_after_r2SCAN": {"cell_angstrom": [10.5, 10.5, 28.0], "elements": "O O O O Si Si O Si Si Si Si O O Si O O O O Si O O O Si O O O Si Si O Si Si Si Si O O O O Si O O O Si O Si O O O O Si O O O O O O Si Si O Si O O O O O Si O O O O Si O O Hf O O O O O O O O O O O O O O Hf O Hf O Hf O O Hf O O O O O Hf Hf O Hf O O O O O Hf O Hf Hf Hf O Hf O Hf O Hf O O O O O O Hf Hf Hf O Hf O O O Hf Hf Hf O O O O Hf Hf O O O O Ga O Ga O Sn O O Sn", "tags": "11100110101111110100100100100100010101110111101110000011010011101010010111211112112221122211221212112121222222211222121212121112221211212112111211111111111", "positions_angstrom": [[1.498, 4.055, 11.276], [7.693, 6.922, 12.93], [3.265, 3.72, 13.282], [1.158, 9.436, 7.429], [10.282, 9.322, 8.235], [6.484, 5.912, 12.514], [5.313, 0.31, 13.248], [3.871, 9.848, 6.743], [1.98, 4.559, 12.746], [7.702, 5.45, 6.695], [3.84, 0.218, 9.652], [3.752, 7.058, 10.548], [1.074, 6.532, 10.447], [5.199, 7.072, 14.771], [3.794, 8.382, 14.557], [0.791, 4.38, 13.863], [6.388, 6.367, 6.496], [1.934, 8.608, 11.669], [8.786, 3.986, 9.088], [4.925, 8.612, 6.573], [10.264, 4.505, 9.346], [4.45, 1.598, 9.065], [5.206, 7.167, 7.256], [8.744, 2.735, 12.989], [5.641, 7.363, 8.821], [8.546, 9.056, 5.655], [2.664, 7.364, 15.141], [4.771, 2.083, 7.552], [7.656, 3.997, 5.96], [1.128, 4.984, 9.974], [1.164, 9.407, 5.817], [3.706, 4.853, 8.152], [9.131, 0.048, 6.058], [4.784, 4.924, 9.352], [3.899, 6.18, 7.216], [8.122, 3.565, 10.49], [9.299, 10.493, 7.688], [7.569, 3.055, 11.933], [6.322, 8.422, 14.653], [7.459, 0.432, 16.827], [9.624, 7.906, 7.775], [1.21, 9.912, 11.008], [2.429, 6.11, 12.576], [7.454, 8.463, 13.398], [5.029, 10.249, 10.672], [0.422, 7.996, 5.409], [2.417, 0.353, 10.441], [6.343, 6.186, 10.942], [5.116, 6.393, 9.979], [3.931, 3.467, 7.32], [6.352, 2.299, 7.419], [4.395, 0.877, 6.508], [0.125, 0.099, 5.352], [2.744, 9.601, 5.558], [9.295, 6.08, 14.941], [1.008, 0.212, 13.843], [9.46, 7.758, 6.139], [8.82, 8.997, 14.042], [7.792, 2.586, 6.766], [8.871, 6.288, 5.919], [6.771, 1.655, 11.615], [7.072, 9.432, 12.139], [5.152, 6.602, 13.156], [8.246, 1.367, 5.776], [6.076, 0.194, 11.846], [8.867, 2.793, 7.977], [2.585, 0.493, 13.709], [2.251, 5.004, 8.85], [7.91, 5.144, 8.3], [2.334, 7.103, 11.302], [3.472, 9.816, 8.331], [0.146, 9.53, 9.823], [4.165, 0.176, 14.717], [2.348, 3.677, 16.446], [0.634, 9.164, 22.437], [-0.187, 0.44, 16.884], [4.886, 2.145, 15.23], [4.912, 5.75, 18.589], [4.902, 4.074, 16.837], [5.877, 5.666, 22.44], [2.311, 9.232, 18.76], [-0.187, 7.693, 16.647], [0.949, 7.414, 20.62], [8.692, 9.169, 22.387], [8.688, 5.674, 22.394], [4.828, 2.071, 18.391], [-0.388, 2.299, 18.436], [4.729, 0.417, 22.008], [3.479, 3.924, 20.427], [7.321, 5.67, 20.918], [7.584, 9.209, 18.776], [3.715, 7.368, 18.325], [3.479, 0.417, 20.422], [6.204, 3.919, 20.624], [6.364, 5.654, 17.138], [6.204, 0.418, 20.624], [2.385, 5.663, 18.716], [3.435, 5.676, 22.385], [7.683, 5.627, 18.815], [0.45, 0.07, 12.306], [4.733, 3.918, 22.012], [3.706, 0.347, 18.303], [6.203, 7.418, 20.626], [3.489, 3.99, 18.337], [0.952, 0.417, 20.62], [8.731, 0.418, 20.434], [8.691, 2.168, 22.389], [5.878, 9.168, 22.44], [0.949, 3.92, 20.614], [2.067, 9.166, 20.904], [3.436, 9.169, 22.377], [8.891, 0.454, 18.332], [0.975, 9.314, 17.153], [-0.514, 0.416, 22.015], [8.73, 3.92, 20.435], [4.728, 7.417, 22.012], [-0.422, 9.161, 18.632], [-0.513, 3.917, 22.016], [-0.466, 5.49, 17.87], [-0.516, 7.415, 22.018], [4.991, 0.062, 16.621], [0.633, 5.663, 22.438], [7.399, 3.804, 16.872], [0.634, 2.17, 22.431], [4.887, 9.079, 18.579], [2.302, 2.215, 18.692], [6.19, 2.108, 16.969], [2.069, 5.668, 20.907], [7.319, 9.168, 20.916], [3.436, 2.169, 22.376], [8.856, 3.849, 18.295], [5.878, 2.168, 22.436], [0.826, 9.423, 14.849], [2.45, 7.791, 16.706], [7.321, 2.168, 20.914], [9.056, 7.354, 18.31], [2.068, 2.169, 20.902], [7.596, 7.396, 16.977], [7.554, 2.123, 18.779], [8.731, 7.415, 20.434], [10.073, 3.487, 16.054], [0.241, 5.468, 15.899], [6.386, 9.086, 17.135], [3.478, 7.416, 20.424], [0.476, 1.557, 14.604], [3.606, 6.02, 15.16], [6.092, 5.685, 15.15], [10.02, 7.89, 14.744], [2.411, 0.484, 16.683], [10.018, 3.046, 14.16], [5.098, 7.44, 16.605], [3.995, 3.961, 15.061], [6.696, 4.285, 12.614], [1.221, 6.909, 14.627], [1.01, 2.096, 16.873]]}, "run_times": ["melt and quench of 2 cells with the learned potential PET-MAD, 64 runs (155 atoms): 1,915 to 4,981 s each on 4 vCPUs (AMD EPYC, Intel Xeon).", "r²SCAN relaxation, 128 runs (155 atoms): 108 to 999 s each on 16 vCPUs (AMD EPYC, Intel Xeon).", "HSE06 single point, 4 runs (155 atoms): 549 to 798 s each on 16 vCPUs (AMD EPYC, Intel Xeon)."]}